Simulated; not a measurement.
{"property": "adsorption energy", "adsorbate": "Br2", "adsorbate_name": "bromine", "adsorbate_formula": "Br2", "surface": "bare Ir(111)", "series": ["Adsorption of the halogens on bare Ir(111), changing the halogen", "Adsorption of Br2 on the close-packed faces of bare metals, changing the metal"], "definition": "The energy of the slab with one adsorbate, less those of the relaxed clean slab and the free adsorbate, so that a negative one means binding. It has no zero-point, thermal or spin–orbit term.", "method": "Plane-wave PAW DFT, with a dipole correction and Gaussian smearing of 0.2 eV, extrapolated to none. r²SCAN+rVV10 relaxed the slabs at a cutoff of 570 eV with a shifted 2×2 mesh, and their energies are single points with a shifted 3×3 mesh. rev-vdW-DF2, vdW-DF2 and RPBE each relaxed the lowest structure and its references again, with no search of its own (so a looser form may be lower in it) and with the slab scaled to its own lattice, at 510 eV (570 for vdW-DF2). The free adsorbate is in a box, at Γ with 0.01 eV of smearing. The DFT code's cutoffs are the middle of a smooth edge, and its single points have its search for lower electronic states. The slab's runs have no spin.", "slab": "The slab was cut from the bulk crystal, with 4 atomic layers. The lowest 2 are held at the bulk's places. Its cell has 64 Ir, and one adsorbate on one side, which is 0.98 per nm².", "search": "The learned potential PET-MAD with D3 and another learned potential proposed poses from 208 starts and 24 further moves. DFT took a few steps in 8 trials, and went on to relax 4. The search was for the whole molecule, and didn't look for its reactions, whose products may lie much lower. Starts were put in contact, so a barrier may lie between the gas and a structure here.", "known_errors": "Against 21 measured energies of atoms, CH₃, CO and NO on late transition metals, most at a higher coverage than ours, r²SCAN+rVV10 failed our check. It missed them by 0.55 eV on average (23% of their mean), always binding too strongly, and changes between like cases by 0.14 eV (38%). The other methods' errors in the energies were 20% in rev-vdW-DF2, 8% in vdW-DF2 and 8% in RPBE. For CO and NO alone r²SCAN+rVV10's error was 51%, and it put CO on another site on 4 of 5 metals where it is measured on top. None of those adsorbates had Br. Against the RPA on its own structures, on Cu, Ru, Mo and TiN, r²SCAN+rVV10 bound molecules more strongly by 0.42 eV on average (44%, in 38 cases), and atoms and radicals by 0.45 eV (12%, in 17). rev-vdW-DF2 did so by 21% and 13%. In 70 random cases, two searches that were at least as thorough as this one differed by over 0.05 eV in five (by up to 1.2 eV, or about 50%), and in a sixth only one of them found a minimum with the molecule whole. So a lower structure is missed in a few per cent or more. In 25 cases, 1.3 to 2 times the area moved the energy by 0.02 eV on average (1%), and 0.19 at most. On ten metallic faces two more held layers moved CO's and O's energies by 0.06 eV on average (2%), and by 0.13 at most. ", "outcome": "No start stayed whole when DFT relaxed it, even one that began with no bond to the surface, so there is no value for the whole adsorbate. The rest is for the lowest product of those starts or of the same at other sites, which needn't be the lowest that there is.", "energy_of_that_product_eV": {"r²SCAN+rVV10": -3.91, "rev-vdW-DF2": -3.47, "vdW-DF2": -2.67, "RPBE": -2.49}, "agreement": "The 4 functionals agree on the sign. They span 1.42 eV, or 36% of r²SCAN+rVV10's value.", "in_r²SCAN+rVV10": {"geometry": {"about": "A bond here is a distance within 0.4 Å of the sum of two covalent radii, or 0.3 Å with H.", "binding": "It is split into 2 × Br (bonded to the surface's Ir). Within the adsorbate 1 Br–Br bond opened.", "bonds_to_the_surface": {"adsorbate Br to surface Ir": {"ang": [2.58, 2.6, 2.6, 2.6, 2.61, 2.61], "bond_index_ICOBI": [0.28, 0.27, 0.27, 0.27, 0.27, 0.26]}}, "height_of_its_lowest_Br_over_the_outermost_Ir_ang": 2.06, "largest_move_in_the_slab_but_for_H_ang": {"Ir": 0.06}, "shortest_distance_to_its_periodic_images_ang": 7.17}, "rVV10's_term_within_the_whole_eV": -0.5, "bader_charges_e": {"net_on_the_adsorbate's_atoms": -0.45, "at_its_closest_bonds_before_and_after": {"adsorbate Br": [0.0, -0.22], "surface Ir": [-0.07, 0.01]}}, "dipole_of_the_free_adsorbate_debye": 0.0, "work_function_clean_and_covered_eV": [5.63, 5.03], "d_band_centre_of_the_clean_site_from_the_fermi_level_eV": {"Ir": -2.32}, "structure": {"about": "In Å, from the slab's nearest atom, with z along the outward normal.", "cell_ang": [[10.844, 0.0, 0.0], [-5.422, 9.391, 0.0], [0.0, 0.0, 24.0]], "adsorbate": ["Br -1.35 -0.79 2.06", "Br 2.71 1.56 2.05"], "nearest_atoms_of_the_slab": ["Ir 0.00 0.00 0.00", "Ir 4.10 2.37 0.01", "Ir 2.71 -0.05 0.02", "Ir -1.36 -2.40 0.02", "Ir 1.30 2.38 0.02", "Ir -2.77 0.03 0.02", "Ir 5.43 -0.03 -0.02", "Ir 2.69 4.72 -0.02", "Ir 1.37 -2.38 -0.02", "Ir -1.38 2.38 -0.02", "Ir -4.11 -2.37 -0.01"]}}, "as_the_other_functionals_relaxed_it": {"rev-vdW-DF2": {"lattice_longer_by_percent": 0.6, "bond_from_its_Br_to_Ir_ang": 2.6}, "vdW-DF2": {"lattice_longer_by_percent": 4.0, "bond_from_its_Br_to_Ir_ang": 2.73}, "RPBE": {"lattice_longer_by_percent": 1.4, "bond_from_its_Br_to_Ir_ang": 2.64}}, "orbital_levels_from_the_vacuum_eV": {"about": "An empty level within 1.2 eV of the vacuum is left out.", "r²SCAN+rVV10": {"free_adsorbate": {"highest_filled": -7.11, "lowest_empty": -4.46}}}, "runs_below": "They are those on the slab with its adsorbate, and any that ran out of memory. The references' had like inputs, and are left out with their warnings. The first steps were stopped after six on purpose, which the DFT code can call a failure.", "run_times": ["relaxations with a learned potential, and not DFT (66 atoms): 15 s on one shared H100.", "search for poses with the learned potential PET-MAD-S 1.6.0 and D3 (66 atoms): 325 s on 16 vCPUs (AMD EPYC).", "r²SCAN+rVV10 first steps from several poses in the DFT code, 3 runs (66 atoms): 281 to 822 s each on 8 vCPUs (AMD EPYC, Intel Xeon).", "r²SCAN+rVV10 relaxation, 4 runs (66 atoms): 264 to 1,144 s each on 8 vCPUs (AMD EPYC, Intel Xeon).", "r²SCAN+rVV10 single point (66 atoms): 650 s on 8 vCPUs (AMD EPYC).", "rev-vdW-DF2 relaxation (66 atoms): 71 s on 8 vCPUs (AMD EPYC).", "rev-vdW-DF2 single point (66 atoms): 156 s on 8 vCPUs (Intel Xeon).", "vdW-DF2 relaxation (66 atoms): 322 s on 8 vCPUs (Intel Xeon).", "vdW-DF2 single point (66 atoms): 88 s on 8 vCPUs (AMD EPYC).", "RPBE relaxation (66 atoms): 127 s on 8 vCPUs (Intel Xeon).", "RPBE single point (66 atoms): 225 s on 8 vCPUs (Intel Xeon)."]}